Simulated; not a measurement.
{"property": "binding energies and charge levels of a defect pair", "host": "wurtzite GaN", "formula": "GaN", "space_group": "P6_3mc", "defect": "Be on a site of Ga next to Sc on a site of Ga", "symbol": "Be_Ga–Sc_Ga", "method": "The defects' values and the gaps are calculated by DFT, and not measured. The main ones are the hybrid HSE06's, with r²SCAN's beside them where those were obtained. The program is the DFT code, a plane-wave PAW code, at 420 eV, with one mean-value k-point in each supercell. In every functional the cell is held at r²SCAN's lattice, and the host's sites and the distances between them are r²SCAN's. At each charge r²SCAN relaxed many starts in the small cell (sites, bonds made or broken, spins and random moves), and the best of those in the main cell. HSE06 then relaxed the best few at the charges that might be stable, with further starts where a carrier might settle on one atom. Charged cells have Kumagai and Oba's correction (Phys. Rev. B 89, 195205), by our own code, with the static permittivity. Band edges are the perfect crystal's in the same functional, a hybrid's from a coarse mesh plus r²SCAN's change to a fine one, and they aren't shifted to the measured gap. As a check of the size, r²SCAN's lowest structures were relaxed again in the large cell. There is no spin–orbit coupling, dispersion term or vibrational energy. Each run's spin is collinear and fixed. Open shells with no net spin were tried only on dangling bonds in a covalent crystal, or where some moments had turned over by themselves. Holes on separate anions were mostly tried only with parallel spins, so their net spin is undecided.", "known_error": "Against 60 measured levels of pairs, most of them in Si and none a deep one in an oxide, this method's HSE06 missed by 0.09 eV on average and by at most 0.42, so close levels or spins may be in the wrong order, and 14 of the 60 came out metastable or at or beyond a band's edge. Against 18 measured binding energies HSE06 missed by 0.21 eV on average and by at most 0.74, nearly always binding too strongly. Other functionals' values weren't checked against measurements. Levels in wide-gap oxides and nitrides are probably less sure, since they move with the share of exact exchange. The large cell moved about 95% of r²SCAN's levels and bindings by 0.09 eV or less, though it tends to move a layered host's further. Searching 61 defects again, with three times the random moves, found a lower state in HSE06 for 5 of them, by 0.2 to 0.5 eV, and at 7 of 183 stable charges.", "definitions": "The two parts are nearest neighbours of their kinds of site, and an interstitial lies beside its partner or on an atom beside it. A binding energy is the separate parts' energy less the pair's, so it's positive where they attract. At a fixed charge the parts share it in the cheapest way that their counted states allow, which may leave a hole (h⁺) or an electron (e⁻) to the crystal. At a given Fermi level each has its own stable charge, and electrons come and go at that level. A neutral defect is the lowest of its neutral state and its charged ones with their carriers given to the crystal, at the band's edge or self-trapped. Each charge has the lowest sites, shape and spin that were found for it, so a level may join states on unlike sites. Levels are thermodynamic. Stable charges, structures and unlabelled values are HSE06's. A level at or just beyond an edge is of a localised state, and may lie inside the real gap, above all where HSE06's is too narrow. Another functional's values are for the same charges, from its own valence band, and may lie outside its own gap. They're left out where no such state was obtained in it, or its lowest isn't counted. A state isn't counted if a carrier has over 30% of its weight spread on the far half of the atoms, so shallow, hydrogen-like levels are missing, and such a donor or acceptor shows as charged across the gap. Nor is one in which the host breaks down at an extreme charge, by joining its anions with more holes than the parts bring or by further atoms leaving their sites, though most that have a milder charge's shape do count, as do most pairs with v_O at +2. Such states weren't searched in full. A state's energy is its cell's less the perfect cell's, with its electrons exchanged at the valence band's top and no reservoir for its atoms. Its nearest atoms are in Å from its middle. An atom's moment is the spin in its share of the cell, which can be a neighbour's dangling bond's. A small v is a vacancy.", "notes_with_values_in_HSE06_unless_they_name_another_method": [], "band_gap_eV": {"HSE06": 3.2, "r2SCAN": 2.35}, "binding_energies": {"at_fixed_charge": [{"reaction": "Be_Ga(0) + Sc_Ga(0) → Be_Ga–Sc_Ga(0)", "binding_eV": {"HSE06": 0.13, "r2SCAN": 0.15}}, {"reaction": "Be_Ga(-1) + Sc_Ga(0) → Be_Ga–Sc_Ga(-1)", "binding_eV": {"HSE06": 0.07, "r2SCAN": 0.07, "r2SCAN_in_the_large_cell": 0.06}}], "by_fermi_level_in_HSE06": [{"fermi_level": "the valence band's top", "reaction": "Be_Ga(0) + Sc_Ga(0) → Be_Ga–Sc_Ga(0)", "binding_eV": {"HSE06": 0.13}}, {"fermi_level": "mid-gap", "reaction": "Be_Ga(-1) + Sc_Ga(0) → Be_Ga–Sc_Ga(-1)", "binding_eV": {"HSE06": 0.07}}, {"fermi_level": "the conduction band's bottom", "reaction": "Be_Ga(-1) + Sc_Ga(0) → Be_Ga–Sc_Ga(-1)", "binding_eV": {"HSE06": 0.07}}], "between_neutral_defects_in_HSE06": {"binding_eV": {"HSE06": 0.13}, "with_their_carriers_in_the_crystal": []}, "further_apart_in_r2SCAN": {"charge": -1, "about": "Some pairings beyond nearest neighbours, on the nearest pair's kinds of site, each relaxed once at its spin, with no search. A negative energy means that it's bound more strongly.", "pairings": [{"sites_apart_Å": 4.5, "energy_above_the_nearest_pair_eV": {"r2SCAN": 0.05}}, {"sites_apart_Å": 4.5, "energy_above_the_nearest_pair_eV": {"r2SCAN": 0.06}}]}}, "stable_charges_in_HSE06": [0, -1], "charge_transition_levels": [{"transition": "(0/-1)", "above_valence_band_eV": {"HSE06": 0.46, "r2SCAN": -0.01, "r2SCAN_in_the_large_cell": 0.01}, "below_conduction_band_in_HSE06_eV": 2.73}], "parts_alone": {"Be_Ga": {"stable_charges_in_HSE06": [0, -1], "charge_transition_levels": [{"transition": "(0/-1)", "above_valence_band_eV": {"HSE06": 0.41, "r2SCAN": -0.09}, "below_conduction_band_in_HSE06_eV": 2.79}]}, "Sc_Ga": {"stable_charges_in_HSE06": [0], "charge_transition_levels": []}}, "states": [{"method": "HSE06", "charge": 0, "stable_for_fermi_levels_eV": [0.0, 0.46], "net_spin_μB": 1, "structure": "One Sc lies on a 4-fold site of Ga, with 4 N at 2.06 to 2.09 Å. One Be lies 0.49 Å from a 4-fold site of Ga, with 3 N at 1.68 to 1.70 Å. Those two atoms are 3.26 Å apart. Its largest moments, in μB, are 0.81 on N.", "energy_eV": {"HSE06": 5337.607}, "of_which_Kumagai_Oba_correction_eV": 0, "nearest_atoms": ["Sc 0.00 -1.12 1.18", "Be 0.00 1.12 -1.18", "N 0.00 0.81 0.47", "N -1.48 1.55 -1.90", "N 1.48 1.55 -1.90", "N 1.69 -2.16 0.62", "N -1.69 -2.16 0.62", "N 0.00 -1.18 3.27", "N 0.00 -1.44 -2.00"], "next_state_found": {"method": "HSE06", "higher_by_eV": {"HSE06": 0.12}, "net_spin_μB": 1, "structure": "One Sc lies on a 4-fold site of Ga, with 4 N at 2.05 to 2.09 Å. One Be lies 0.38 Å from a 4-fold site of Ga, with 3 N at 1.70 to 1.74 Å. Those two atoms are 2.93 Å apart. Its largest moments, in μB, are 0.79 on N."}}, {"method": "HSE06", "charge": -1, "stable_for_fermi_levels_eV": [0.46, 3.2], "net_spin_μB": 0, "structure": "One Sc lies on a 4-fold site of Ga, with 4 N at 2.03 to 2.11 Å. One Be lies on a 4-fold site of Ga, with 4 N at 1.80 to 1.88 Å. Those two atoms are 3.08 Å apart.", "energy_eV": {"HSE06": 5338.072}, "of_which_Kumagai_Oba_correction_eV": 0.217, "nearest_atoms": ["Sc 0.00 -0.93 1.23", "Be 0.00 0.93 -1.23", "N 0.00 0.99 0.56", "N 1.50 1.74 -1.84", "N -1.50 1.74 -1.84", "N 0.00 -0.87 -1.79", "N 1.70 -1.95 0.68", "N -1.70 -1.95 0.68", "N 0.00 -0.97 3.34"], "next_state_found": {"method": "HSE06", "higher_by_eV": {"HSE06": 0.05}, "net_spin_μB": 0, "structure": "One Sc lies on a 4-fold site of Ga, with 4 N at 2.05 to 2.07 Å. One Be lies on a 4-fold site of Ga, with 4 N at 1.81 to 1.84 Å. Those two atoms are 3.16 Å apart."}}], "search": {"charges_tried": [-3, -2, -1, 0, 1], "r2SCAN_relaxations_in_the_small_cell": 247, "r2SCAN_relaxations_in_the_main_cell": 10, "HSE06_relaxations": 10}, "host_crystal": {"lattice": "relaxed in r²SCAN", "primitive_cell_Å": ["3.1830 0.0000 0.0000", "-1.5915 2.7566 0.0000", "0.0000 0.0000 5.1833"], "atoms_Å": ["Ga 0.0000 1.8377 0.0001", "Ga 1.5915 0.9189 2.5917", "N 0.0000 1.8377 1.9530", "N 1.5915 0.9189 4.5447"], "static_permittivity_in_r2SCAN_xx_yy_zz": [9.6, 9.6, 10.6], "supercells": {"small": {"atoms": 72, "nearest_image_Å": 9.9}, "main": {"atoms": 156, "nearest_image_Å": 12.6, "matrix": [[3, -1, 1], [-2, -3, 2], [1, -2, -2]], "k_point": [0.23, 0.27, 0.25]}, "large": {"atoms": 312, "nearest_image_Å": 16.4}}}, "run_times": ["search of many r²SCAN relaxations, four at a time, in the small cell, 8 runs (72 atoms): 468 to 1,689 s each on 16 vCPUs (AMD EPYC, Intel Xeon).", "r²SCAN relaxation, in the main cell, 15 runs: 49 to 165 s each on 8 vCPUs (AMD EPYC).", "HSE06 band edges, in the primitive cell (4 atoms): 11 s on 32 vCPUs (AMD EPYC).", "r²SCAN band edges, in the primitive cell, 2 runs (4 atoms): 6 to 9 s each on 32 vCPUs (AMD EPYC).", "HSE06 relaxation, in the main cell, 11 runs: 6 to 46 s each on one H100.", "r²SCAN relaxation, in the large cell: 58 s on 32 vCPUs (AMD EPYC).", "r²SCAN relaxation, in the large cell, 2 runs: 6 to 9 s each on one H100."]}